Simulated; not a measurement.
{"formula": "Sc4Ir3Pt", "space_group": "R-3m", "property": "relaxed structure and formation energy", "method": {"name": "r²SCAN", "program": "our DFT code", "known_error": "On alloys and other crystals with few anions or none in our tests, it missed measured formation enthalpies by 0.05 eV per atom and volumes by 1.5% on average. Its competing phases and elements may have used any of our builds. Put on one zero, their energies agreed within 0.13 meV per atom in nine of ten, but about one magnetic run in fifty ended in another state."}, "notes": ["A learned potential took the relaxation's first steps, and DFT finished it. No distortion of lower symmetry was looked for, except any that an order of spins or orbitals brings, so the crystal may be unstable against one.", "The values with spin–orbit coupling rest on a further run, with no atom moved. All the others leave it out. In our tests on six compounds, our DFT code and VASP differed by 0.01 eV per atom on average in the coupling's effect on the formation energy.", "The hull is built from a list of measured and predicted phases of these elements, in the same method. Most of those were relaxed by a learned potential and then loosely by DFT, which in a few left the potential's cell as it was.", "In our tests the cohesive energies of 22 transition metals missed by 0.4 eV per atom on average, and a compound carries its elements' errors in proportion.", "The states at the Fermi level are averaged over about 0.1 eV.", "A label such as Sc1 counts that element's sites, in the structure's order.", "The formation energy is relative to hcp Sc (ferromagnetic in r²SCAN, unlike the real metal; the moments lower that metal by about 40 meV per Sc atom), fcc Ir and fcc Pt."], "caution": "Some of these results are doubtful; see the notes after them.", "values": {"formation_energy_eV_per_atom": -1.142, "energy_above_hull_meV_per_atom": 29, "cohesive_energy_eV_per_atom": 6.54, "band_gap_eV": 0.0, "states_at_fermi_level_per_eV_per_atom": 0.53, "unenhanced_sommerfeld_coefficient_mJ_per_K2_per_mol_of_atoms": 1.25, "density_g_per_cm3": 11.71, "volume_Å3_per_atom": 16.87, "magnetic_order": "none", "formation_energy_with_spin_orbit_eV_per_atom": -1.121, "band_gap_with_spin_orbit_eV": 0.0, "states_at_fermi_level_with_spin_orbit_per_eV_per_atom": 0.57, "dimensions_of_bonding": 3, "is_polar": false, "nearest_neighbours_Å": {"Sc–Ir": 2.77, "Sc–Pt": 2.81}, "neighbours": {"Sc1": "5 Ir (1 at 2.77, 3 at 2.79 and 1 at 2.83 Å), 3 Pt at 2.81 Å and 6 Sc (3 at 3.23 and 3 at 3.26 Å)", "Sc2": "7 Ir (1 at 2.77, 3 at 2.79 and 3 at 2.80 Å), 1 Pt at 2.82 Å and 6 Sc (3 at 3.21 and 3 at 3.23 Å)", "Ir1": "8 Sc (2 at 2.77 and 6 at 2.79 Å) and 6 Ir at 3.23 Å", "Ir2": "8 Sc at 2.77 to 2.83 Å, 3 Ir at 3.23 Å and 3 Pt at 3.23 Å", "Pt": "8 Sc (6 at 2.81 and 2 at 2.82 Å) and 6 Ir at 3.23 Å"}, "lowest_mixture_of_other_formulas": [{"formula": "ScIr", "space_group": "Pm-3m", "share_of_atoms": 0.75, "formation_energy_eV_per_atom": -1.122, "structure_is_from": "the Materials Project"}, {"formula": "ScPt", "space_group": "Cmcm", "share_of_atoms": 0.25, "formation_energy_eV_per_atom": -1.32, "structure_is_from": "OQMD"}], "energy_above_that_mixture_meV_per_atom": 29}, "structure": {"cell": {"a": 4.57, "c": 22.381}, "sites": [["Sc", "6c", 0, 0, 0.124], ["Sc", "6c", 0, 0, 0.374], ["Ir", "3a", 0, 0, 0], ["Ir", "6c", 0, 0, 0.2502], ["Pt", "3b", 0, 0, 0.5]], "relaxed_in": "r²SCAN", "before_relaxation": {"source": "a calculated one from the Alexandria database", "space_group": "R-3m", "cell": {"a": 4.597, "c": 22.48}, "sites": [["Sc", "6c", 0, 0, 0.1239], ["Sc", "6c", 0, 0, 0.374], ["Ir", "3a", 0, 0, 0], ["Ir", "6c", 0, 0, 0.2502], ["Pt", "3b", 0, 0, 0.5]]}}, "notes_on_the_results": {"notes": ["In a separate calculation of its elastic constants at 0 K, a strain lowered the structure's energy, so it came out mechanically unstable. These values are for it undistorted.", "Another structure of this formula, one built by analogy with a form of Sc₄OsIr₃, in space group P4/mmm, lies 19 meV per atom below the crystal. That structure has a formation energy of −1.162 eV per atom and 16.8 Å³ per atom, and is listed with 8 atoms in its primitive cell. On its own mesh of k-points, that structure's gap is zero in r²SCAN.", "The ScPt in the mixture lies 15 meV per atom below a measured form, which is in space group Pm-3m (COD 1523662).", "No lower state came from starting with parallel or opposed spins. The first, coarse run had moments, which died in the relaxation."]}, "run_times": {"relaxation_and_ground_state": ["The learned potential PET-MAD, first guess at the structure, which DFT may not use (8 atoms): 13 s on 4 vCPUs (AMD EPYC).", "Our DFT code, r²SCAN single point, 10 runs: from 8 s (8 atoms, 64 k-points, spin-polarised) to 25 s (16 atoms, 128 k-points, spin-polarised, light settings) on 4 vCPUs, summing to 2.4 min.", "Our DFT code, r²SCAN single point (16 atoms, 128 k-points, spin-polarised, light settings): 12 s on 16 vCPUs (AMD EPYC).", "Our DFT code, r²SCAN relaxation, 2 runs (8 atoms, 256 k-points, spin-polarised, 4 steps): 8 to 11 s each on 16 vCPUs (AMD EPYC).", "Our DFT code, r²SCAN single point with band energies (8 atoms, 392 k-points, bands at 180 k-points): 9 s on 16 vCPUs (AMD EPYC).", "Our DFT code, r²SCAN single point with density of states (8 atoms, 196 k-points, 1,568-point k-mesh for the density of states): 14 s on 4 vCPUs (AMD EPYC).", "Our DFT code, r²SCAN+SOC single point with density of states (8 atoms, 196 k-points, 1,568-point k-mesh for the density of states): 16 s on 16 vCPUs (Intel Xeon).", "Together these used 26 vCPU-minutes."]}}